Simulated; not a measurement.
{"formula": "Cu2ZnGeS4", "space_group": "I-4", "property": "surface energy and band edges", "of": {"face": "(1 1 2)", "terminations": ["S (out of 4 S), with Cu2ZnGe at 2.25 Å beneath it as cut", "3 S (out of 4 S), with Cu2ZnGe at 0.75 Å beneath it as cut"]}, "method": {"name": "r²SCAN on a slab, with HSE06 for the band edges that are marked so", "program": "dft", "known_error": "In our tests on ten faces, ionisation energies were on average 0.4 eV off in HSE06 and 0.8 in r²SCAN, and up to 1.1 and 1.7 too low (MgO), and seven faces' affinities 0.3 and 0.4 eV off on average, and up to 0.9 and 1.2; the surface energy is untested."}, "notes": ["The cut shares one plane's atoms unevenly between the two sides, and a face that ends in a whole plane can have very different values.", "The cut breaks 8.2 Cu–S (2.28 to 2.30 Å) and 4.1 Zn–S (2.33 Å) bonds per nm², for the two new faces together.", "The slab's two sides differ, so its energy and stress are their means, and any pair of numbers is in the order of the terminations.", "The slab is bare and stoichiometric. A learned potential (PET-OMat) chose its cut and starting positions, from which r²SCAN relaxed it, with its middle held. A reconstruction may have been missed.", "The remaining notes are on the crystal's structure and ground state.", "r²SCAN puts Cu's and Ag's filled d levels too high, so such a compound's gap is typically 0.6 to 1.1 eV too narrow, and can close."], "caution": "Some of these results are doubtful; see the notes after them.", "structure": {"cell": {"a": 5.308, "c": 10.526}, "sites": [["Cu", "2a", 0, 0, 0], ["Cu", "2c", 0, 0.5, 0.25], ["Zn", "2b", 0, 0, 0.5], ["Ge", "2d", 0, 0.5, 0.75], ["S", "8g", 0.2423, 0.2501, 0.8729]], "relaxed_in": "r²SCAN", "starting_structure": "a calculated one from the Materials Cloud three-dimensional crystals database, as copied in the data set Massive Atomic Diversity", "slab": {"atoms": 48, "thickness_A": 18.3, "surface_cell": {"a": 6.46, "b": 7.51, "gamma": 90.0}}}, "values": {"mean_surface_energy_J_per_m2": 0.64, "ionisation_energy_eV": [6.47, 5.69], "electron_affinity_eV": [5.46, 4.67], "ionisation_energy_hse06_eV": [7.13, 6.38], "electron_affinity_hse06_eV": [5.22, 4.47], "mean_tensile_surface_stress_averaged_over_directions_N_per_m": -0.2, "outer_atoms_move_out_from_slab_middle_A": [{"S": 0.15}, {"S": {"least": 0.08, "greatest": 0.21}}]}, "ground_state": {"method": "r²SCAN", "program": "dft", "energy_above_hull_meV_per_atom": 0, "magnetic_order": "none"}, "notes_on_the_results": {"notes": ["Another cut of this face, which the learned potential puts about as low or lower, wasn't calculated to the end or failed a check."]}, "run_times": {"this_property": ["The learned potential PET-OMat, first guess at the structure, which DFT may not use (8 atoms): 9 s on 4 vCPUs (AMD EPYC).", "The learned potential PET-OMat, screening and relaxations of candidate slabs, 4 runs (at most 128 atoms): from 36 s (1 face) to 5.2 min (14 faces) on 16 vCPUs, summing to 7.4 min.", "r²SCAN single point, 20 runs: from 13 s (16 atoms, 72 k-points) to 4.4 min (80 atoms, 54 k-points, cell with vacuum) on 16 vCPUs, summing to 23 min.", "r²SCAN single point, 5 runs: from 10 s (8 atoms, 112 k-points) to 28 s (32 atoms, 4 k-points, cell with vacuum) on 4 vCPUs (AMD EPYC), summing to 73 s.", "r²SCAN relaxation in a fixed cell, 5 runs (cell with vacuum): from 20 s (24 atoms, 9 k-points, 5 steps) to 75 s (40 atoms, 36 k-points, 4 steps) on 16 vCPUs (AMD EPYC), summing to 3.4 min.", "HSE06 single point with band energies (8 atoms, 5×5×5 k-mesh, bands at 1 k-point): 24 s on 16 vCPUs (AMD EPYC).", "r²SCAN single point with band energies, 2 runs (8 atoms, bands at 1 k-point): 6 s (4×4×4 k-mesh) and 7 s (5×5×5 k-mesh) on 4 vCPUs (AMD EPYC).", "r²SCAN single point with band energies (48 atoms, 12 k-points, bands at 20 k-points, cell with vacuum): 65 s on 16 vCPUs (AMD EPYC).", "HSE06 single point, 2 runs (cell with vacuum): 8.8 min (32 atoms, 4 k-points) and 19 min (24 atoms, 16 k-points) on 16 vCPUs.", "Together these used 17 vCPU-hours.", "These runs were for 6 cuts of its faces together."]}}